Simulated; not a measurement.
{"series": "Knocking atoms off hydroxylated monoclinic HfO₂(-111), with 2.3 terminal OH and 2.3 bridging OH per nm², then modified (OH replaced by Br: 1 in the cell, or 0.8 per nm²), along the normal", "what_changes": "the kicked atoms", "about": "These values are gathered from the members' own records, and the series may have further members that aren't given here. A pair of members is compared in the methods that have both. The methods disagree on it if two put it in opposite orders, each by more than any stated margin, and it's otherwise too close to tell if one is within that margin. Signs are counted likewise. A percentage is null where the mean size is within the margin. Agreement between methods doesn't show that they're right.", "quantities": [{"quantity": "the least kick that takes it off, in eV", "methods_and_checks": ["Molecular dynamics in r²SCAN in VASP, on few k-points, with each threshold found to within 3%. Where surfaces are compared, each has one site, chosen for its few bonds to the host, and beside a foreign atom if any is. It needn't be the easiest site. A group's atoms all get the same velocity, and the threshold for a recoil of just one of them could be quite different. A sample was searched again in other functionals. Three thresholds in r²SCAN were checked against electron-beam damage. A threshold's largest part is the energy to free an atom, which was checked by 24 elements' cohesive energies, without zero-point or spin–orbit terms. In r²SCAN those are a mean of 0.36 eV (6%) off, and the differences between elements 0.51 eV (25%), of which 94% have the right sign. The three thresholds meet the marks that were set beforehand, and those differences miss theirs, of 20%. Neither check has a surface of this sort, so it's unchecked."], "members": [{"member": "Br from atom 122, with 3 bonds to Hf", "note": "Its own record lists doubts.", "r²SCAN": 5.5}, {"member": "Hf from atom 106, with 7 bonds to Br and O", "note": "HfBrO(OH) leaves.", "r²SCAN": 21.6}, {"member": "HfBr from atom 106, with 8 bonds to Hf and O", "note": "The search was stopped unfinished, for want of computing time. A kick of 20.08 eV took the Hf off, as HfBrO(OH). One of 14.56 eV didn't. Its own record lists doubts."}]}, {"quantity": "the frozen removal energy, in eV", "methods_and_checks": ["In VASP, on few k-points. The energy to take the kicked atoms far away with every atom frozen, theirs and the slab's, as single points on the r²SCAN structure. The slab and the free atoms are each neutral, and each the lowest that a few starting spins led to. The other methods start from r²SCAN's electronic states, and only rVV10 has long-range dispersion. Nothing relaxes, so it's more than a desorption energy. It can't be measured."], "members": [{"member": "Br from atom 122, with 3 bonds to Hf", "note": "Its own record lists doubts.", "r²SCAN": 5.07, "r²SCAN+rVV10": 5.22, "PBEsol": 5.07, "RPBE": 4.5, "HSE06": 4.92}, {"member": "Hf from atom 106, with 7 bonds to Br and O", "r²SCAN": 24.8, "r²SCAN+rVV10": 25.14, "PBEsol": 24.79, "RPBE": 22.32, "HSE06": 24.96}, {"member": "HfBr from atom 106, with 8 bonds to Hf and O", "note": "Its own record lists doubts.", "r²SCAN": 23.85, "r²SCAN+rVV10": 24.34, "PBEsol": 23.66, "RPBE": 20.93, "HSE06": 24.02}], "agreement": {"margin": 0.1, "all methods": {"on_each_member's_sign": {"agree": 3, "disagree": 0}, "on_each_pair's_order": {"agree": 3, "disagree": 0}}, "r²SCAN+rVV10 against r²SCAN": {"on_each_member's_sign": {"agree": 3, "disagree": 0}, "on_each_pair's_order": {"agree": 3, "disagree": 0}, "mean_difference": 0.327, "mean_absolute_difference_as_percent_of_the_mean_size": 1.8, "mean_absolute_difference_in_changes_between_members_as_percent_of_their_mean_size": 1.7}, "PBEsol against r²SCAN": {"on_each_member's_sign": {"agree": 3, "disagree": 0}, "on_each_pair's_order": {"agree": 3, "disagree": 0}, "mean_difference": -0.0667, "mean_absolute_difference_as_percent_of_the_mean_size": 0.4, "mean_absolute_difference_in_changes_between_members_as_percent_of_their_mean_size": 1.0}, "RPBE against r²SCAN": {"on_each_member's_sign": {"agree": 3, "disagree": 0}, "on_each_pair's_order": {"agree": 3, "disagree": 0}, "mean_difference": -1.99, "mean_absolute_difference_as_percent_of_the_mean_size": 11.1, "mean_absolute_difference_in_changes_between_members_as_percent_of_their_mean_size": 11.9}, "HSE06 against r²SCAN": {"on_each_member's_sign": {"agree": 3, "disagree": 0}, "on_each_pair's_order": {"agree": 3, "disagree": 0}, "mean_difference": 0.06, "mean_absolute_difference_as_percent_of_the_mean_size": 0.9, "mean_absolute_difference_in_changes_between_members_as_percent_of_their_mean_size": 1.6}}}]}